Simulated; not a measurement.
{"material": "amorphous Sc₀.₈Pr₀.₂O₁.₅ on GaN", "family": "amorphous insulators on GaN and silicon carbide", "design": {"channel": "GaN", "host": "Sc", "guest": "Pr", "share": 0.2, "nitrogen": 0}, "what": "one cell of amorphous Sc₀.₈Pr₀.₂O₁.₅", "formula": "Pr8Sc32O60", "method": "Quenched from the melt with the learned potential PET-MAD, which also gave the vibrations, and relaxed with its cell in r²SCAN (our DFT code). The gap with vibrations is from one snapshot, so its difference from the gap at rest is noisy. A gap is at Γ. It passes over one filled level for every 20 anions, and up to as many empty ones that are spread over fewer than ten atoms. Our DFT code is version 0.2.0, and VASP is version 6.6.1, in our patched build r10. PET-MAD gives forces in two ways, as the gradient of its energy and by a quicker direct prediction, which needn't agree with it. This cell was quenched with the gradient, and the glasses in the method's own check against measurements with the direct forces. The optical permittivity is from r²SCAN in VASP.", "check_against_measurements": {"summary": "Barriers for holes were compared with 18 photoemission values from three groups, mostly of simple oxides on GaN. A change of insulator within one group's values was 0.63 eV off, against 1.03 eV for predicting no change, but among the metal oxides alone it was hardly better than predicting no change. Barriers for electrons failed the same check (1.6 eV off, no better than no change), and oxynitrides, the interface's own dipole and the other properties are unchecked.", "properties": {"barrier for holes": {"bar": "missed, with an error in a change of 0.63 eV, where 0.5 was allowed and predicting no change gives 1.03", "least_change_taken_as_resolved": "0.65 eV"}}, "failed": {"barrier for electrons": "an error in a change of 1.63 eV, against a bar of 0.50 and 1.60 for predicting no change"}}, "known_limit": "Against 12 measured cases on GaN and SiC, ten of this method's conduction edges were within about 0.8 eV, as often high as low. MgO's was about 3 eV too low, and that of an oxide of Al and Ti 1.5 eV too high. So a change in the barrier for electrons between insulators was no better than predicting none. Where our DFT code holds a lanthanide's 4f shell in the core, it uses pslibrary's PAW files with an added f projector. That projector was set by agreement with VASP, so a repeat in VASP isn't wholly independent.", "caveats": ["The learned potential treated Pr as La. DFT has Pr with its 4f shell in the core, so the edges leave out any 4f levels.", "By our own rule, a cell is partly crystallised if its cations' strongest Bragg peak is over half a perfect crystal's. Glassy ones have 0.15 to 0.4 of it, and some lie between.", "The hybrid's gaps of these glasses can miss those of real films by about 2 eV either way. Silica's is 9.9 eV against a measured 8.9 (Afanas'ev and Stesmans, 2000), and MgO's barriers on GaN are 2.3 eV for holes and 0.1 for electrons, against a measured 1.2 and 2.8 (Supardan and colleagues, 2019)."], "quench_ps": 13.8, "partly_crystallised": false, "density_g_cm3": 4.252, "optical_permittivity_zz": 4.06, "gap_ev": {"r2scan": 4.333, "hse06": 5.488, "dielectric_dependent_pbe0": 6.207, "dielectric_dependent_pbe0_with_vibrations": 6.058}, "cations": {"Pr": {"anions_around": 7.25, "median_bond_angstrom": 2.466}, "Sc": {"anions_around": 5.594, "median_bond_angstrom": 2.092}}, "largest_force_left_ev_angstrom": 0.029, "structure_from_learned_potential": {"lattice_angstrom": [[11.155, 0.0, 0.0], [0.0, 11.155, 0.0], [0.0, 0.0, 11.155]], "sites_fractional": [["O", 0.1209, 0.8335, 0.3373], ["Sc", 0.0207, 0.3475, 0.2402], ["O", 0.9337, 0.5719, 0.6671], ["O", 0.9209, 0.0586, 0.9693], ["Sc", 0.5002, 0.2069, 0.2249], ["Sc", 0.5233, 0.6699, 0.7771], ["O", 0.1673, 0.0271, 0.1738], ["Sc", 0.6681, 0.1381, 0.4301], ["O", 0.1008, 0.6575, 0.1491], ["O", 0.9171, 0.3408, 0.8771], ["Sc", 0.1176, 0.8518, 0.1609], ["O", 0.5764, 0.7978, 0.8807], ["Sc", 0.1324, 0.8589, 0.5121], ["O", 0.9561, 0.1667, 0.1989], ["O", 0.6518, 0.6103, 0.6664], ["Pr", 0.8118, 0.5244, 0.8219], ["Sc", 0.0654, 0.1273, 0.0643], ["Sc", 0.2586, 0.0901, 0.3202], ["O", 0.1348, 0.0681, 0.7575], ["Sc", 0.4369, 0.2473, 0.552], ["O", 0.1101, 0.3103, 0.0791], ["O", 0.937, 0.8359, 0.149], ["Sc", 0.2953, 0.2999, 0.0418], ["Pr", 0.5745, 0.9683, 0.7643], ["O", 0.6115, 0.3001, 0.4813], ["O", 0.1233, 0.1852, 0.4037], ["O", 0.3217, 0.2269, 0.2094], ["O", 0.6166, 0.9955, 0.5402], ["O", 0.267, 0.2338, 0.6327], ["Sc", 0.1716, 0.365, 0.5091], ["Sc", 0.1306, 0.1205, 0.5827], ["O", 0.3401, 0.353, 0.4492], ["Pr", 0.7713, 0.8219, 0.2825], ["O", 0.4692, 0.1301, 0.4032], ["O", 0.2997, 0.8329, 0.091], ["O", 0.5088, 0.0946, 0.0867], ["O", 0.4893, 0.662, 0.1079], ["O", 0.9221, 0.6457, 0.3233], ["O", 0.4805, 0.3916, 0.6729], ["Sc", 0.9168, 0.6293, 0.1337], ["Sc", 0.1033, 0.6235, 0.6888], ["Sc", 0.4941, 0.488, 0.0245], ["Pr", 0.7318, 0.1008, 0.0778], ["O", 0.0033, 0.9874, 0.5294], ["O", 0.7948, 0.9621, 0.7346], ["O", 0.6238, 0.5572, 0.9192], ["Sc", 0.8593, 0.3294, 0.5507], ["O", 0.7317, 0.3535, 0.7027], ["Sc", 0.0703, 0.3981, 0.9238], ["Sc", 0.2964, 0.1528, 0.8037], ["O", 0.3799, 0.5798, 0.8449], ["O", 0.2117, 0.4929, 0.6333], ["O", 0.3036, 0.6695, 0.3146], ["O", 0.1306, 0.4551, 0.3508], ["O", 0.3806, 0.958, 0.2748], ["O", 0.7223, 0.8921, 0.0702], ["O", 0.0228, 0.2781, 0.6056], ["Sc", 0.327, 0.4336, 0.7572], ["Pr", 0.2478, 0.6527, 0.9964], ["O", 0.8016, 0.0107, 0.3643], ["O", 0.5374, 0.3908, 0.1785], ["O", 0.6846, 0.1558, 0.8745], ["Pr", 0.8759, 0.1565, 0.7808], ["O", 0.5464, 0.8146, 0.3651], ["O", 0.6773, 0.2011, 0.2561], ["Sc", 0.4534, 0.9518, 0.4504], ["O", 0.4539, 0.3343, 0.9251], ["Pr", 0.381, 0.4827, 0.3046], ["Sc", 0.6215, 0.4563, 0.5716], ["O", 0.1676, 0.7952, 0.6944], ["Sc", 0.5778, 0.2821, 0.8014], ["O", 0.777, 0.7795, 0.5009], ["O", 0.7877, 0.4865, 0.4836], ["O", 0.8167, 0.1508, 0.5482], ["Sc", 0.9421, 0.1269, 0.3756], ["O", 0.8438, 0.692, 0.9645], ["O", 0.3521, 0.975, 0.8618], ["Sc", 0.899, 0.8671, 0.9795], ["O", 0.4925, 0.7955, 0.6357], ["Sc", 0.4141, 0.7795, 0.2318], ["O", 0.4732, 0.1568, 0.7232], ["O", 0.095, 0.5655, 0.8704], ["O", 0.3165, 0.4753, 0.0851], ["O", 0.5549, 0.5582, 0.4321], ["O", 0.223, 0.3272, 0.8599], ["Sc", 0.3488, 0.0079, 0.0617], ["Sc", 0.8888, 0.6353, 0.503], ["Sc", 0.6555, 0.7155, 0.0236], ["Sc", 0.597, 0.7174, 0.5149], ["O", 0.2662, 0.9935, 0.4993], ["Pr", 0.7278, 0.4407, 0.2816], ["O", 0.2437, 0.1329, 0.9828], ["O", 0.9059, 0.4498, 0.1515], ["O", 0.07, 0.6823, 0.512], ["O", 0.8953, 0.306, 0.3733], ["Sc", 0.1856, 0.9112, 0.824], ["Sc", 0.1148, 0.6443, 0.3351], ["O", 0.7325, 0.6376, 0.1767], ["Sc", 0.811, 0.9569, 0.5597], ["O", 0.0856, 0.8578, 0.9609]]}, "structure_after_r2scan": {"lattice_angstrom": [[10.988, -0.196, 0.044], [-0.196, 11.374, 0.122], [0.044, 0.122, 11.021]], "sites_fractional": [["O", 0.1246, 0.8291, 0.336], ["Sc", 0.0189, 0.3497, 0.2365], ["O", 0.9308, 0.5983, 0.6821], ["O", 0.9226, 0.0578, 0.9689], ["Sc", 0.5046, 0.2148, 0.222], ["Sc", 0.5265, 0.6726, 0.7772], ["O", 0.1658, 0.0243, 0.1746], ["Sc", 0.6668, 0.1384, 0.428], ["O", 0.1013, 0.66, 0.1482], ["O", 0.9168, 0.3423, 0.8769], ["Sc", 0.1189, 0.8497, 0.1571], ["O", 0.5711, 0.8003, 0.8822], ["Sc", 0.1282, 0.8578, 0.5103], ["O", 0.9507, 0.1664, 0.197], ["O", 0.6526, 0.6098, 0.6633], ["Pr", 0.8125, 0.5221, 0.8292], ["Sc", 0.0662, 0.1262, 0.0661], ["Sc", 0.2591, 0.0873, 0.3206], ["O", 0.1307, 0.064, 0.7577], ["Sc", 0.4387, 0.2472, 0.5498], ["O", 0.1099, 0.3073, 0.0783], ["O", 0.9365, 0.8332, 0.1468], ["Sc", 0.2964, 0.2994, 0.0408], ["Pr", 0.5706, 0.9711, 0.7648], ["O", 0.6245, 0.3011, 0.4826], ["O", 0.1236, 0.1837, 0.4015], ["O", 0.3231, 0.2205, 0.2055], ["O", 0.6117, 0.9953, 0.5429], ["O", 0.2651, 0.2303, 0.6283], ["Sc", 0.1719, 0.3599, 0.5054], ["Sc", 0.1271, 0.1161, 0.5807], ["O", 0.3444, 0.3514, 0.4453], ["Pr", 0.7731, 0.8189, 0.2835], ["O", 0.4712, 0.1307, 0.4013], ["O", 0.3021, 0.8365, 0.0871], ["O", 0.5133, 0.0966, 0.0909], ["O", 0.48, 0.6603, 0.1071], ["O", 0.918, 0.6482, 0.3255], ["O", 0.4803, 0.387, 0.6724], ["Sc", 0.9142, 0.6333, 0.1334], ["Sc", 0.1087, 0.6256, 0.6905], ["Sc", 0.496, 0.4884, 0.0255], ["Pr", 0.7354, 0.0949, 0.0853], ["O", 0.9983, 0.984, 0.5227], ["O", 0.7926, 0.9602, 0.7383], ["O", 0.6234, 0.5656, 0.918], ["Sc", 0.8528, 0.3225, 0.5508], ["O", 0.7307, 0.3534, 0.7081], ["Sc", 0.0737, 0.3982, 0.923], ["Sc", 0.2937, 0.1536, 0.8014], ["O", 0.3791, 0.5789, 0.8405], ["O", 0.206, 0.4886, 0.6291], ["O", 0.3059, 0.6713, 0.3175], ["O", 0.1332, 0.4546, 0.347], ["O", 0.3795, 0.9565, 0.2764], ["O", 0.7196, 0.8893, 0.0751], ["O", 0.0176, 0.2689, 0.6067], ["Sc", 0.326, 0.4362, 0.7512], ["Pr", 0.2571, 0.6519, 0.002], ["O", 0.7926, 0.0128, 0.3571], ["O", 0.5392, 0.3978, 0.1829], ["O", 0.6834, 0.1497, 0.8773], ["Pr", 0.8768, 0.1556, 0.7823], ["O", 0.5482, 0.8164, 0.3623], ["O", 0.6825, 0.2111, 0.2532], ["Sc", 0.4519, 0.9494, 0.4499], ["O", 0.4604, 0.3343, 0.9328], ["Pr", 0.3838, 0.4898, 0.3025], ["Sc", 0.6249, 0.4573, 0.5745], ["O", 0.1696, 0.7968, 0.6918], ["Sc", 0.5792, 0.2773, 0.8053], ["O", 0.7747, 0.7812, 0.501], ["O", 0.798, 0.4838, 0.4918], ["O", 0.814, 0.1447, 0.5495], ["Sc", 0.9388, 0.1276, 0.3748], ["O", 0.8423, 0.6946, 0.9631], ["O", 0.3537, 0.9812, 0.8619], ["Sc", 0.8973, 0.8683, 0.9744], ["O", 0.4902, 0.7918, 0.6332], ["Sc", 0.4149, 0.7836, 0.2303], ["O", 0.4731, 0.1572, 0.722], ["O", 0.1037, 0.5645, 0.8738], ["O", 0.3151, 0.4725, 0.0856], ["O", 0.5606, 0.5549, 0.429], ["O", 0.2244, 0.3251, 0.8564], ["Sc", 0.3505, 0.0124, 0.0631], ["Sc", 0.8859, 0.6399, 0.5102], ["Sc", 0.6538, 0.7179, 0.0246], ["Sc", 0.5927, 0.715, 0.5121], ["O", 0.264, 0.9937, 0.5004], ["Pr", 0.7299, 0.441, 0.2883], ["O", 0.2445, 0.1347, 0.9823], ["O", 0.9061, 0.4546, 0.1507], ["O", 0.072, 0.679, 0.5121], ["O", 0.8955, 0.3049, 0.3732], ["Sc", 0.1876, 0.9107, 0.8213], ["Sc", 0.1156, 0.6422, 0.3361], ["O", 0.7274, 0.6372, 0.1781], ["Sc", 0.8053, 0.9553, 0.5609], ["O", 0.0834, 0.8585, 0.9578]]}, "run_times": ["r²SCAN and HSE06 on the channel's crystal in our DFT code (4 atoms): 11 s on 16 vCPUs (Intel Xeon).", "melt and quench of the insulator on the channel with PET-MAD, 10 runs (287 atoms): 831 to 2,066 s each on 16 vCPUs (AMD EPYC).", "r²SCAN relaxation of the stack in our DFT code, 10 runs (377 atoms): 395 to 1,135 s each on 16 vCPUs (AMD EPYC, Intel Xeon).", "melt, quench and vibrations of the glass with PET-MAD, on its energy's gradient, 6 runs (100 atoms): 3,071 to 3,277 s each on 4 vCPUs (AMD EPYC).", "r²SCAN relaxation of the glass in our DFT code, 6 runs (100 atoms): 105 to 615 s each on 16 vCPUs (AMD EPYC, Intel Xeon).", "levels of the glass in our DFT code, once with HSE06 and twice with dielectric-dependent PBE0, 6 runs (100 atoms): 379 to 665 s each on 16 vCPUs (Intel Xeon)."]}